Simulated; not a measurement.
{"formula": "Fe0.5Mn0.5Al6", "space_group": "Cmcm", "property": "random alloy", "of": {"alloy": "Fe1-xMnxAl6", "x": 0.5}, "method": {"name": "r²SCAN on a special quasirandom cell of 112 atoms, at 0 K and without the entropy of mixing", "program": "The DFT code, and icet 4.0 for the arrangement", "known_error": "We have no test on such alloys, and in our tests on eight alloys of two metals, the mixing energy missed the measured or fitted one by 17 meV per atom on average, and by 48 in Cu–Au."}, "notes": ["In our tests two codes' mixing energies differed by up to 1.3 meV per atom, which here would be 0.04 eV in the interaction parameter.", "In our tests on metals, r²SCAN made strong magnets' moments 14% too large on average, and gave moments to many that have no magnetic order, which can also shift a mixing energy.", "The distances are means over each shared site's 10 nearest atoms.", "r²SCAN puts the magnetic metals Cr, Fe and Co too low in energy beside many of their compounds, so one that has been made can seem unstable, most of all where that element is among its competing phases. In our tests, the formation energies of CoSb, Co₂P, Zr₂Co, HfCo₂, FeGe, FeSi and Cr₃Si lay about 0.1 to 0.2 eV per atom above measured ones, but those of Pt's alloys with Cr or Fe (CrPt₃, FePt, FePt₃ and Fe₃Pt) lay about as far below."], "structure": {"cell": {"a": 7.447, "b": 6.412, "c": 8.723}, "sites": [[{"Fe": 0.5, "Mn": 0.5}, "4c", 0, 0.0379, 0.25], ["Al", "8e", 0.1756, 0, 0], ["Al", "8f", 0, 0.3548, 0.0993], ["Al", "8g", 0.1829, 0.7098, 0.25]], "relaxed_in": "r²SCAN", "starting_structure": "one between the relaxed FeAl6 and MnAl6, both begun in the structure of FeAl6, which is a calculated one from the Materials Project"}, "values": {"mixing_energy_meV_per_atom": -2.2, "interaction_parameter_eV_per_shared_site": -0.06, "formation_energy_eV_per_atom": -0.125, "net_spin_moment_μB_per_atom": 0.0, "mean_sizes_of_spin_moments_in_atomic_spheres_μB": {"Fe": 0.45, "Mn": 1.29}, "density_g_per_cm3": 3.46, "volume_Å3_per_atom": 14.88, "volume_above_vegards_law_percent": -0.3, "mean_nearest_neighbour_distances_Å": {"Fe–Al": 2.52, "Mn–Al": 2.53}}, "ground_state": {"method": "r²SCAN", "program": "dft", "energy_above_hull_meV_per_atom": 9}, "notes_on_the_results": {"notes": ["Among measured and predicted phases the hull is of Al, Mn3Al10 (P6_3/mmc) and Fe4Al13 (C2/m), and lies 11 meV per atom below the end members in this structure, from which the mixing energy is taken.", "The mixing energy takes the end members on the cell's own k-points, and would be −2.2 meV per atom with them on their usual meshes. In our tests on small cells of metals, the k-points left errors of up to 4 meV per atom in the mixing energy.", "The cell's spins were started in the antiferromagnetic order that was found for MnAl6. No other start was tried, so a lower state may exist, and a real alloy's spins may be disordered. The mixing energy is taken from each end member's own lowest state, which for FeAl6 has no moments.", "The structure is the supercell's average, in FeAl6's symmetry, and the atoms lie up to 0.03 Å from its sites. A learned potential took the relaxation's first steps, and DFT finished it.", "The formation energy is relative to ferromagnetic bcc Fe, antiferromagnetic δ-Mn (lower in r²SCAN than its usual form) and fcc Al.", "Another structure of this formula, one from the Materials Project in space group Amm2, is level with the crystal, and has nearly the same volume."]}, "run_times": {"this_property": ["r²SCAN single point, 8 runs (14 atoms): from 4 s (144 k-points, light settings) to 24 s (144 k-points, spin-polarised, light settings) on 4 vCPUs (AMD EPYC), summing to 1.7 min.", "r²SCAN single point, 9 runs: from 6 s (14 atoms, 500 k-points) to 15 s (28 atoms, 72 k-points, spin-polarised, light settings) on 16 vCPUs (AMD EPYC), summing to 85 s.", "r²SCAN relaxation, 6 runs: from 9 s (14 atoms, 192 k-points, 5 steps) to 1.9 min (28 atoms, 96 k-points, spin-polarised, 8 steps) on 16 vCPUs (AMD EPYC), summing to 3.4 min.", "r²SCAN single point with band energies (14 atoms, 216 k-points, bands at 199 k-points): 9 s on 16 vCPUs (AMD EPYC).", "The learned potential PET-OMat, first guess at the structure, which DFT may not use (14 atoms): 9 s on 4 vCPUs (Intel Xeon).", "r²SCAN single point, 6 runs (14 atoms): from 7 s (144 k-points, light settings) to 21 s (144 k-points, spin-polarised, light settings) on 4 vCPUs (AMD EPYC), summing to 94 s.", "r²SCAN single point, 9 runs: from 8 s (28 atoms, 72 k-points, spin-polarised, light settings) to 9.4 min (112 atoms, 4×4×4 k-mesh, spin-polarised) on 16 vCPUs (AMD EPYC), summing to 11 min.", "r²SCAN relaxation, 7 runs: from 7 s (14 atoms, 192 k-points, 6 steps) to 7.2 min (112 atoms, 3×3×3 k-mesh, spin-polarised, 5 steps) on 16 vCPUs (AMD EPYC), summing to 8.4 min.", "r²SCAN single point with band energies (14 atoms, 500 k-points, bands at 202 k-points, spin-polarised): 17 s on 16 vCPUs (AMD EPYC).", "The learned potential PET-OMat, relaxations of the shaken end members, with the choice of their supercell (112 atoms): 42 s on 4 vCPUs (Intel Xeon).", "icet and the learned potential PET-OMat, search for a special quasirandom structure, and its relaxation to start DFT from (112 atoms): 22 s on 4 vCPUs (AMD EPYC).", "Together these used 6.8 vCPU-hours.", "Its runs, timed or not, include those on its pure end members."]}}